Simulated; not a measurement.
{"formula": "Tb2B2C3", "space_group": "Cmmm", "property": "Seebeck coefficient against doping and temperature", "of": {"carriers": "electrons"}, "method": {"name": "Boltzmann equation at a constant relaxation time, on HSE06's bands without spin–orbit coupling, as our own script fitted them to its levels and r²SCAN's", "program": "Our DFT code and BoltzTraP2 26.3.1", "known_error": "In our tests on five undoped semimetals at 300 K, it had the wrong sign in two, and missed the measured coefficients by 8 to 79 μV/K, while it gave another, Fe₂VAl, a false gap of about 1 eV. In later tests with our DFT code on ScAs and WSi₂, whose bands overlap by over 1 eV, it had the right signs, and missed their small coefficients by up to 7 μV/K. Our only test on a doped crystal whose bands overlap by over 0.1 eV in r²SCAN was Cu₃SbSe₄, which is really a semiconductor, and there it missed measured coefficients by up to 370 μV/K. Those tests were with spin–orbit coupling."}, "notes": ["Each mass is that of one parabolic band with as many electrons and the same conductivity or Seebeck coefficient. Those are of the electrons alone, and count the undoped crystal's own among them.", "The values without an axis are for grains of all orientations side by side.", "While one sign of carrier conducts, the coefficient depends on how the relaxation time changes with energy, and not on its length. The second set of values has scattering in proportion to the density of states, which in doped crystals missed measurements by more, nearly always falling short, and sometimes had the wrong sign. Among undoped semimetals it had the measured sign in CoSi, NbP, NbAs, TaAs and ScAs, but on r²SCAN's bands not in Fe₂VAl.", "Doping only moves the Fermi level in the static crystal's bands, which is crude at 10²¹ per cm³. Phonon drag and polarons are left out, and whether the crystal can be so doped or so heated isn't calculated.", "The remaining notes are on the crystal's structure and ground state.", "Tb is calculated as trivalent, with its 4f electrons held in the core, so their moment and levels are left out. Its PAW file is pslibrary's, regenerated with an added f projector that was set by agreement with VASP."], "caution": "Some of these results are doubtful; see the notes after them.", "values": {"seebeck_coefficient_microvolt_per_K": null}, "structure": {"cell": {"a": 3.389, "b": 13.239, "c": 3.694}, "sites": [["Tb", "4i", 0, 0.1368, 0], ["B", "4j", 0, 0.2834, 0.5], ["C", "2c", 0.5, 0, 0.5], ["C", "4j", 0, 0.3996, 0.5]], "relaxed_in": "r²SCAN", "starting_structure": "a calculated one from the Materials Project"}, "ground_state": {"method": "r²SCAN", "program": "our DFT code", "energy_above_hull_meV_per_atom": 120, "magnetic_order_without_4f_moments": "none"}, "notes_on_the_results": {"notes": ["The interpolation misses further points by about 28 meV and puts a band edge 40 meV beyond every calculated level, which is more than our check allows. So the figures are only a guide, and aren't counted as this crystal's values.", "The bands are r²SCAN's, corrected by a fit to HSE06's own levels at 110 k-points. Near the edges the fit misses a point that is left out of it by about 24 meV, on average.", "The bands have an overlap of 1.46 eV, against an overlap of 1.41 eV in r²SCAN. A narrow gap or an overlap can change much with the method, and these results with it. The 4f electrons of Tb are held in the core. That leaves out their moments, which would scatter the carriers, and their levels, which may lie in the gap and trap them.", "Within 0.3 eV of their bottom, the conduction bands have minima at a point near k = (0, 0.52, 0) (2 valleys). Here k is in the reciprocal axes of the conventional cell. Valleys with a barrier of under 15 meV between them count as one.", "These bands leave out spin–orbit coupling, which our DFT code can't give with the PAW files that we made to hold 4f in the core. It would change the coefficient wherever it splits or moves a band's edge. In VASP's r²SCAN, the bands have an overlap of 1.44 eV with it, and an overlap of 1.43 eV without.", "BoltzTraP2 interpolated the bands from 631 k-points that symmetry leaves distinct, and misses further points in and around the overlap by about 28 meV.", "If the real crystal has a gap, even HSE06 may leave it too narrow or closed, since the structure was relaxed without one, which can move the bonds that set it.", "The undoped crystal's own electrons and holes change the coefficient by 10 μV/K or more up to 10²¹ per cm³ at 300 K, up to 10²¹ at 600 K and up to 10²¹ at 900 K, and the second set's often at heavier doping and lower temperature too. Those values, of which some even have their sign reversed, hang on the overlap, and on giving electrons and holes the same relaxation time.", "The undoped values hang on the overlap, and the coefficient above all on the assumption that electrons and holes have the same relaxation time. At 300, 600 and 900 K the two sets disagree even in its sign, so the bands alone don't settle it.", "No doping that was calculated gives the coefficient the carriers' own sign, so they have no power factor."]}, "run_times": {"this_property": ["Our DFT code, r²SCAN single point with band energies, 8 runs (7 atoms, 576 k-points): from 13 s (bands at 96 k-points) to 34 s (bands at 286 k-points) on 4 vCPUs (Intel Xeon), summing to 2.7 min.", "Gaussian-process model of a hybrid's correction to the bands, 5 runs: 1 to 2 s each on 4 vCPUs (AMD EPYC), summing to 6 s.", "Our DFT code, HSE06 single point with band energies, 4 runs (7 atoms, 72 k-points, light settings): from 63 s (bands at 20 k-points) to 2.1 min (bands at 28 k-points) on 16 vCPUs (AMD EPYC), summing to 5.4 min.", "BoltzTraP2, band interpolation and Boltzmann transport (7 atoms, 6 bands, 631 irreducible k-points): 43 s on 4 vCPUs (AMD EPYC).", "BoltzTraP2, band interpolation and search for valleys (7 atoms, 6 bands, 631 irreducible k-points): 36 s on 4 vCPUs (AMD EPYC).", "Together these used 1.7 vCPU-hours."]}}